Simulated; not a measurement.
{"formula": "BaCuHg2F8", "space_group": "P-1", "property": "altermagnetism and spin splitting", "method": {"name": "r²SCAN+U (U = 3 eV on Cu)", "program": "dft", "known_error": "Its classing of a given order agreed with a second analysis for all 137 antiferromagnets in our tests, so it is as sure as the calculated order and structure."}, "notes": ["The values leave out spin–orbit coupling.", "The remaining notes are on the crystal's structure and ground state.", "In our tests on five chlorides and bromides, the gap in r²SCAN with a U was up to 1.5 eV too narrow. We have tested no fluoride, whose gap may be several eV too narrow.", "r²SCAN+U can choose the wrong magnetic order, or give one to a crystal that really has none."], "structure": {"cell": {"a": 4.31, "b": 5.489, "c": 7.795, "alpha": 90.26, "beta": 84.58, "gamma": 87.15}, "sites": [["Ba", "1a", 0, 0, 0], ["Cu", "1b", 0, 0, 0.5], ["Hg", "2i", 0.4446, 0.4987, 0.2635], ["F", "2i", 0.0707, 0.3501, 0.7539], ["F", "2i", 0.1864, 0.1316, 0.2978], ["F", "2i", 0.3315, 0.7504, 0.5053], ["F", "2i", 0.4972, 0.2666, 0.0042]], "relaxed_in": "r²SCAN+U (U = 3 eV on Cu)", "starting_structure": "a calculated one from the Alexandria database"}, "values": {"is_altermagnet": false, "largest_spin_moment_within_a_sphere_μB": 0.78}, "ground_state": {"method": "r²SCAN+U", "program": "dft", "energy_above_hull_meV_per_atom": 64, "magnetic_order": "antiferromagnetic"}, "notes_on_the_results": {"notes": ["In the calculated order, spins are parallel out to 4.31 Å, and opposed in all of the Cu–Cu pairs at 5.49 Å and in all at 6.81 Å. The real crystal's pattern can be another.", "It isn't an altermagnet, since a translation takes one spin's atoms to the other's, which makes the two spins' bands the same at every k-point. None of the orders that were searched is one."]}}